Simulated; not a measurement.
{"formula": "Ca3Cu2Sn2P4", "space_group": "P-3m1", "property": "one free layer's structure and bands, and the energy to peel it off the crystal", "method": {"name": "r²SCAN+rVV10, with HSE06 for the gap that is marked so", "program": "dft", "known_error": "In our tests its exfoliation energies lay within the wide scatter of measurements for three crystals and 35% under the one measurement for a fourth, the gaps of 11 monolayers were on average a fifth narrower than tunnelling spectra give on a substrate (which itself narrows them), and the ionisation energies of three dichalcogenides were within 0.15 eV of the usual values on a substrate, so that with the narrow gaps their affinities came out 0.4 to 0.6 eV too large, while wide-gap BN's ionisation energy was 1.5 eV too small. Those tests were all without HSE06."}, "notes": ["The layer's other figures leave out spin–orbit coupling.", "The layer was relaxed with about 14 Å of vacuum between its images, keeping its symmetry, and wasn't tested for distortions or unstable vibrations. Its cell is converged to about 0.3% by its stress, with any steps made between relaxations in fixed cells.", "The space group and the ground state are the bulk crystal's, as are the sizes of the errors in the later notes, though their warnings about the method hold for the layer too."], "caution": "Some of these results are doubtful; see the notes after them.", "values": {"exfoliation_energy_meV_per_Å2": 23.8, "exfoliation_energy_meV_per_atom": 30, "exfoliation_energy_from_a_better_stacking_meV_per_Å2": 30.8, "layer_band_gap_eV": 0.14, "layer_gap_is_direct": false, "layer_least_direct_gap_eV": 0.84, "layer_valence_top_at": "Γ", "layer_conduction_bottom_at": "M", "layer_band_gap_hse06_eV": 0.55, "layer_band_gap_with_spin_orbit_eV": 0.13, "layer_ionisation_energy_eV": 3.74, "layer_electron_affinity_eV": 3.6, "layer_magnetic_order": "none", "layer_thickness_between_outermost_nuclei_Å": 14.27, "layer_strain_when_freed_percent": -0.2, "layer_spacing_in_the_crystal_Å": 17.3, "shortest_contact_between_layers_Å": 3.82}, "structure": {"free_layer": {"layer_group_in_its_standard_setting": "p-3m1", "cell": {"a": 3.972, "b": 3.972, "gamma": 120.0}, "columns": ["element", "x", "y", "height_Å"], "atoms": [["Ca", 0.0, 0.0, -3.93], ["Ca", 0.0, 0.0, 0.0], ["Ca", 0.0, 0.0, 3.93], ["Cu", 0.3333, 0.6667, -1.982], ["Cu", 0.6667, 0.3333, 1.982], ["Sn", 0.6667, 0.3333, -7.135], ["Sn", 0.3333, 0.6667, 7.135], ["P", 0.3333, 0.6667, -5.735], ["P", 0.6667, 0.3333, -1.968], ["P", 0.3333, 0.6667, 1.968], ["P", 0.6667, 0.3333, 5.735]], "relaxed_in": "r²SCAN+rVV10"}, "bulk_crystal": {"cell": {"a": 3.982, "c": 17.304}, "sites": [["Ca", "1a", 0, 0, 0], ["Ca", "2c", 0, 0, 0.227], ["Cu", "2d", "1/3", "2/3", 0.1144], ["Sn", "2d", "1/3", "2/3", 0.5882], ["P", "2d", "1/3", "2/3", 0.3312], ["P", "2d", "1/3", "2/3", 0.8865]], "relaxed_in": "r²SCAN+rVV10", "starting_structure": "a calculated one, made by putting other elements into a structure from the Materials Project or the Crystallography Open Database and relaxing it with the learned potential PET-OMat"}}, "ground_state": {"method": "r²SCAN+rVV10", "program": "dft", "energy_above_hull_meV_per_atom": 10, "magnetic_order": "none"}, "notes_on_the_results": {"notes": ["By an estimate from runs of rigid layers, the crystal would gain 7.0 meV/Å² by sliding its layers to another stacking.", "Where the edges lie is less sure than the gap, since other valleys may come close.", "In HSE06, by the DFT code, at the same positions and without spin–orbit coupling, the layer's gap is 0.55 eV, indirect by 0.59 eV. The crystal's gap in HSE06 is 0.24 eV.", "In the DFT code's r²SCAN+rVV10, the layer's gap is 0.13 eV with spin–orbit coupling and 0.14 eV without.", "The shortest contact between the crystal's layers is Sn–Sn, which may be partly a chemical bond, unlike those in the van der Waals crystals of our tests.", "The remaining notes are on the crystal's structure and ground state.", "The ground state's bands, in r²SCAN+rVV10, touch or overlap only slightly, and that functional can close a real gap."]}, "run_times": {"this_property": ["r²SCAN+rVV10 single point, 8 runs (11 atoms): from 9 s (196 k-points, spin-polarised, cell with vacuum) to 44 s (784 k-points) on 16 vCPUs (AMD EPYC), summing to 2.5 min.", "r²SCAN+rVV10 single point, 3 runs (11 atoms, cell with vacuum): from 10 s (64 k-points) to 14 s (196 k-points) on 4 vCPUs (AMD EPYC), summing to 34 s.", "r²SCAN+rVV10 relaxation in a fixed cell, 3 runs (11 atoms, 196 k-points, cell with vacuum): from 10 s to 12 s (both of those: 4 steps) on 16 vCPUs (AMD EPYC), summing to 33 s.", "r²SCAN+rVV10 single point with band energies, 2 runs (11 atoms, 64 k-points, bands at 52 k-points, cell with vacuum): 10 to 12 s each on 16 vCPUs (AMD EPYC).", "r²SCAN+rVV10 single point with band energies, 2 runs (11 atoms, 64 k-points, bands at 22 k-points, cell with vacuum): 17 to 22 s each on 4 vCPUs (AMD EPYC).", "HSE06 single point with band energies (11 atoms, 49 k-points, bands at 2 k-points, cell with vacuum): 39 s on 16 vCPUs (AMD EPYC).", "HSE06 single point with band energies, 2 runs (11 atoms, 98 k-points): 28 s (bands at 3 k-points) and 67 s (bands at 4 k-points) on 16 vCPUs (AMD EPYC).", "r²SCAN+rVV10+SOC single point with band energies (11 atoms, 49 k-points, bands at 8 k-points, cell with vacuum): 10 s on 16 vCPUs (AMD EPYC).", "Together these used 98 vCPU-minutes."]}}